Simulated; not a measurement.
{"formula": "BeZnSn2As4", "space_group": "I-42m", "property": "Seebeck coefficient against doping and temperature", "of": {"carriers": "electrons"}, "method": {"name": "Boltzmann equation at a constant relaxation time, on HSE06's bands with spin–orbit coupling, as our own script fitted them to its levels and r²SCAN's", "program": "The DFT code and BoltzTraP2 26.3.1", "known_error": "In our tests on 16 doped crystals with gaps under 1 eV in r²SCAN, it missed 66 measured coefficients by 20 μV/K in the median, and nine in ten by under 70."}, "notes": ["BoltzTraP2 interpolated the bands from 194 k-points that symmetry leaves distinct, and misses further points near the edges by about 2 meV.", "Each mass is that of one parabolic band with as many electrons and the same conductivity or Seebeck coefficient. Those are of the electrons alone, and count the undoped crystal's own among them.", "The values without an axis are for grains of all orientations side by side.", "While one sign of carrier conducts, the coefficient depends on how the relaxation time changes with energy, and not on its length. The second set of values has scattering in proportion to the density of states, which in doped crystals missed measurements by more, nearly always falling short, and sometimes had the wrong sign.", "Doping only moves the Fermi level in the static crystal's bands, which is crude at 10²¹ per cm³. Phonon drag and polarons are left out, and whether the crystal can be so doped or so heated isn't calculated.", "The remaining notes are on the crystal's structure and ground state.", "With spin–orbit coupling a gap in r²SCAN is usually too narrow, so it needn't be nearer the real one than the gap without."], "caution": "Some of these results are doubtful; see the notes after them.", "values": {"net_doping_per_cm3": [1e+18, 1e+19, 1e+20, 1e+21], "seebeck_coefficient_microvolt_per_K": {"300 K": [-309, -135, -47, null], "600 K": [-410, -223, -94, null], "900 K": [-452, -289, -138, null]}, "seebeck_coefficient_with_scattering_by_density_of_states_microvolt_per_K": {"300 K": [-258, -91, -6, null], "600 K": [-344, -157, -25, null], "900 K": [-384, -206, -51, null]}, "seebeck_coefficient_by_axis_microvolt_per_K": {"a": {"300 K": [-310, -136, -48, null], "600 K": [-413, -226, -95, null], "900 K": [-455, -292, -139, null]}, "c": {"300 K": [-307, -132, -44, null], "600 K": [-404, -217, -91, null], "900 K": [-446, -283, -136, null]}}, "conductivity_over_relaxation_time_1e18_per_ohm_m_s": {"300 K": [0.19, 1.9, 16, null], "600 K": [0.18, 1.8, 15, null], "900 K": [0.18, 1.6, 14, null]}, "conductivity_over_relaxation_time_by_axis_1e18_per_ohm_m_s": {"a": {"300 K": [0.19, 1.9, 17, null], "600 K": [0.19, 1.8, 16, null], "900 K": [0.19, 1.7, 15, null]}, "c": {"300 K": [0.18, 1.8, 13, null], "600 K": [0.17, 1.6, 13, null], "900 K": [0.16, 1.5, 12, null]}}, "undoped_seebeck_coefficient_microvolt_per_K": {"600 K": -328, "900 K": -248}, "undoped_seebeck_coefficient_with_scattering_by_density_of_states_microvolt_per_K": {"600 K": -430, "900 K": -365}, "undoped_seebeck_coefficient_by_axis_microvolt_per_K": {"a": {"600 K": -315, "900 K": -251}, "c": {"600 K": -359, "900 K": -242}}, "undoped_conductivity_over_relaxation_time_1e18_per_ohm_m_s": {"600 K": 0.0023, "900 K": 0.054}, "undoped_conductivity_over_relaxation_time_by_axis_1e18_per_ohm_m_s": {"a": {"600 K": 0.0024, "900 K": 0.056}, "c": {"600 K": 0.0021, "900 K": 0.049}}, "undoped_carriers_of_each_sign_per_cm3": {"600 K": 9200000000000000.0, "900 K": 2.4e+17}, "fermi_level_above_the_conduction_band_bottom_eV": {"300 K": [-0.03, 0.06, 0.27, null], "600 K": [-0.11, 0.02, 0.25, null], "900 K": [-0.22, -0.04, 0.22, null]}, "conductivity_mass_in_electron_masses": {"300 K": [0.15, 0.15, 0.18, null], "600 K": [0.16, 0.16, 0.19, null], "900 K": [0.17, 0.17, 0.2, null]}, "seebeck_mass_in_electron_masses": {"300 K": [0.24, 0.24, 0.34, null], "600 K": [0.26, 0.27, 0.36, null], "900 K": [0.3, 0.31, 0.39, null]}, "highest_power_factor_over_relaxation_time_1e10_W_per_m_K2_s": {"300 K": 4.2, "600 K": 16, "900 K": 32}, "doping_at_that_power_factor_per_cm3": {"300 K": 4e+20, "600 K": 4e+20, "900 K": 4e+20}, "seebeck_coefficient_at_that_power_factor_microvolt_per_K": {"300 K": -31, "600 K": -60, "900 K": -87}, "with_a_coefficient_of_at_least_100_microvolt_per_K": {"highest_power_factor_over_relaxation_time_1e10_W_per_m_K2_s": {"300 K": 3.4, "600 K": 13, "900 K": 31}, "doping_at_that_power_factor_per_cm3": {"300 K": 1e+19, "600 K": 8e+19, "900 K": 3e+20}, "seebeck_coefficient_at_that_power_factor_microvolt_per_K": {"300 K": -114, "600 K": -101, "900 K": -100}}, "gap_of_these_bands_eV": 0.73}, "structure": {"cell": {"a": 5.781, "c": 11.359}, "sites": [["Be", "2a", 0, 0, 0], ["Zn", "2b", 0, 0, 0.5], ["Sn", "4d", 0, 0.5, 0.25], ["As", "8i", 0.2364, 0.2364, 0.1066]], "relaxed_in": "r²SCAN", "starting_structure": "a calculated one from the Alexandria database"}, "ground_state": {"method": "r²SCAN", "program": "dft", "energy_above_hull_meV_per_atom": 4, "magnetic_order": "none"}, "notes_on_the_results": {"notes": ["The bands are r²SCAN's, corrected by a fit to HSE06's own levels at 51 k-points. Near the edges the fit misses a point that is left out of it by about 2 meV, on average.", "The bands have a gap of 0.73 eV, against a gap of 0.37 eV in r²SCAN with spin–orbit coupling. HSE06 was made self-consistent on a thin k-mesh, which can widen a narrow gap by about 0.05 eV.", "Within 0.3 eV of their bottom, the conduction bands have minima at the zone-boundary point k = (0.5, 0.5, 0) (2 valleys), at Γ (one valley, 0.14 eV higher) and at the zone-boundary point k = (0, 0, 1) (one valley, 0.29 eV higher). Here k is in the reciprocal axes of the conventional cell. Valleys with a barrier of under 15 meV between them count as one.", "The undoped crystal's own electrons and holes change the coefficient by 10 μV/K or more up to 10¹⁸ per cm³ at 900 K, and the second set's often at heavier doping and lower temperature too. Those values hang on the gap, and on giving electrons and holes the same relaxation time.", "The undoped values hang on the gap, and the coefficient above all on the assumption that electrons and holes have the same relaxation time. At 600 K they hold only for a perfect crystal, since a real one's defects can outnumber so few carriers. At 300 K the gap is too wide for the sums to give them.", "A null Seebeck coefficient at one doping is where the Fermi level would lie over 0.5 eV beyond the gap, which wasn't calculated.", "The highest power factor is sought among the dopings of 10¹⁷ to 10²¹ per cm³ that give the coefficient the carriers' own sign, and leave the Fermi level within 0.5 eV of the gap. At 300, 600 and 900 K its coefficient is under 100 μV/K in size, so the carriers' own conduction of heat would leave a poor thermoelectric.", "The remaining notes are on the crystal's structure and ground state.", "In r²SCAN, a gap as narrow as this crystal's is often half the real one, or less."]}, "run_times": {"this_property": ["r²SCAN+SOC single point with band energies, 4 runs (8 atoms, 5×5×5 k-mesh): from 13 s (bands at 27 k-points) to 27 s (bands at 84 k-points) on 16 vCPUs (AMD EPYC), summing to 81 s.", "r²SCAN+SOC single point with band energies, 4 runs (8 atoms, 5×5×5 k-mesh): from 22 s (bands at 1 k-point) to 26 s (bands at 5 k-points) on 4 vCPUs (AMD EPYC), summing to 96 s.", "Gaussian-process model of a hybrid's correction to the bands, 3 runs: 1 s each on 4 vCPUs (AMD EPYC), summing to 3 s.", "HSE06+SOC single point with band energies, 2 runs (8 atoms, 16 k-points, light settings): 83 s (bands at 20 k-points) and 2.1 min (bands at 26 k-points) on 16 vCPUs (AMD EPYC).", "BoltzTraP2, band interpolation and Boltzmann transport (8 atoms, 12 bands, 194 irreducible k-points): 8 s on 4 vCPUs (AMD EPYC).", "BoltzTraP2, band interpolation and search for valleys (8 atoms, 12 bands, 194 irreducible k-points): 6 s on 4 vCPUs (AMD EPYC).", "Together these used 85 vCPU-minutes."]}}